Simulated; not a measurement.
{"formula": "La2Zn7In", "space_group": "P-4m2", "property": "plasma frequency and Fermi velocity", "method": {"name": "r²SCAN", "program": "The DFT code and BoltzTraP2 26.3.1", "known_error": "In our tests on 28 metals, its plasma frequencies missed the measured ones by 13% in the median and were mostly too high, most of all in the magnets Fe and FeSn, at 1.7 and 2.6 times the measured."}, "notes": ["BoltzTraP2 interpolated the bands from 654 irreducible k-points. The sums over the Fermi surface are at 300 K, without spin–orbit coupling. The plasma frequency is Drude's, unscreened. All electrons are taken to have one mean free path λ, which isn't calculated. Correlations that make electrons heavier are left out."], "structure": {"cell": {"a": 4.361, "c": 10.607}, "sites": [["La", "2g", 0, 0.5, 0.2388], ["Zn", "1a", 0, 0, 0], ["Zn", "1b", 0.5, 0.5, 0], ["Zn", "1c", 0.5, 0.5, 0.5], ["Zn", "2g", 0, 0.5, 0.6457], ["Zn", "2g", 0, 0.5, 0.8773], ["In", "1d", 0, 0, 0.5]], "relaxed_in": "r²SCAN", "starting_structure": "a calculated one from the Alexandria database"}, "values": {"plasma_frequency_eV": 4.52, "rms_fermi_velocity_1e5_m_per_s": 5.25, "resistivity_times_mean_free_path_1e-16_ohm_m2": 13.8, "lowest_plasma_frequency_eV": 3.7, "highest_plasma_frequency_eV": 4.88, "resistivity_times_mean_free_path_along_best_axis_1e-16_ohm_m2": 12.2, "resistivity_times_mean_free_path_along_worst_axis_1e-16_ohm_m2": 19.0}, "ground_state": {"method": "r²SCAN", "program": "dft", "energy_above_hull_meV_per_atom": 7, "magnetic_order": "none"}, "notes_on_the_results": {"notes": ["The plasma frequency is 4.88 eV in the ab plane and 3.70 along c, with a root mean square of 4.52. On their own k-mesh, these sums have 0.57 states per eV and atom at the Fermi level.", "The resistivity times λ is 12.2 × 10⁻¹⁶ Ω m² in the ab plane and 19.0 along c, with a harmonic mean of 13.8."]}, "run_times": {"this_property": ["r²SCAN single point with band energies (10 atoms, 256 k-points, bands at 50 k-points): 24 s on 4 vCPUs (AMD EPYC).", "r²SCAN single point with band energies, 6 runs (10 atoms, 256 k-points): from 14 s (bands at 105 k-points) to 37 s (bands at 320 k-points) on 16 vCPUs (AMD EPYC), summing to 2.7 min.", "BoltzTraP2, band interpolation and Boltzmann transport, 4 runs (10 atoms, 7 bands): from 4 s (50 irreducible k-points) to 7 s (654 irreducible k-points) on 4 vCPUs (AMD EPYC), summing to 22 s.", "Together these used 46 vCPU-minutes."]}}